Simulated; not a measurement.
{"formula": "Ca8RhBi2", "space_group": "C2/m", "property": "orbital make-up of the electronic states", "method": {"name": "r²SCAN, with Löwdin's projections of the states", "program": "our DFT code", "known_error": "In our tests on 61 crystals, our DFT code and VASP agreed within 0.05 eV on a centre and 1 point on a share nine times in ten, but another choice of orbitals often changes a share by 10 to 60% of itself, and typically moves a centre by 0.1 eV, or by 0.3 for an early metal's d and 0.7 for a metal's p."}, "notes": ["Our DFT code projects the states on free atoms' orbitals, made orthogonal by Löwdin's method, and our own script averages over energy, so counts and shares are approximate.", "A shell's centre is the mean energy of the middle 80% of its filled states, over all its element's atoms, and its marks are the means around their 10% and 90% points. Its count includes its share of the bonds, so a formally empty shell has one too.", "Energies are from the Fermi level, and states are counted down to −12 eV, or −17 for Bi 6s and Bi 6p. A shell may have gaps between its marks, so its centre is a mean and needn't be a level. Weight in a distant band can pull a mark far out, and the centre too.", "Densities of states are of both spins, and are converged to about 5%, except beside narrow peaks and in dips. Those at the Fermi level are averaged over about 0.1 eV, so beside a steep edge they take in its tail.", "The rest of the states lies in shells that aren't named, such as most elements' outer s, or in no orbital, as between the atoms. Most metals' empty p shells aren't projected on, so their neighbours' counts and shares take in part of that weight.", "The empty d shell of Ca is projected on for the shares, and not for the counts.", "The d shell of Ca is wide enough to take in part of the neighbours' states, so its weight at the Fermi level can be too high.", "These states are calculated without spin–orbit coupling, which would split Bi 6p.", "The remaining notes are on the crystal's structure and ground state.", "r²SCAN can give a metal moments that are too large, or that the real one lacks, and can choose the wrong order."], "structure": {"cell": {"a": 20.171, "b": 5.201, "c": 7.046, "beta": 106.11}, "sites": [["Ca", "4i", 0.0858, 0, 0.4224], ["Ca", "4i", 0.1419, 0, 0.9729], ["Ca", "4i", 0.2837, 0, 0.6944], ["Ca", "4i", 0.474, 0, 0.1937], ["Rh", "2a", 0, 0, 0], ["Bi", "4i", 0.3161, 0, 0.2623]], "relaxed_in": "r²SCAN", "starting_structure": "a calculated one from the Alexandria database"}, "values": {"filled_shells": {"Rh 4d": {"electrons_per_atom": 9.0, "centre_eV": -1.87, "lower_mark_eV": -2.0, "upper_mark_eV": -1.7}, "Bi 6s": {"electrons_per_atom": 1.9, "centre_eV": -11.21, "lower_mark_eV": -11.4, "upper_mark_eV": -9.6}, "Bi 6p": {"electrons_per_atom": 4.9, "centre_eV": -2.75, "lower_mark_eV": -3.8, "upper_mark_eV": -1.5}}, "states_at_the_fermi_level_per_eV_per_atom": 0.38, "mean_states_per_eV_per_atom_in_ranges_from_the_fermi_level": {"−1.5 to 0 eV": 0.42, "−0.3 to 0 eV": 0.42, "0 to 0.3 eV": 0.4, "0 to 1.5 eV": 0.87}, "shares_at_the_fermi_level_percent": {"Ca 3d": 64, "Bi 6p": 6, "Rh 4d": 4, "the rest": 26}, "states_at_the_fermi_level_per_eV_per_atom_of_its_element": {"Ca 3d": 0.34, "Rh 4d": 0.15, "Bi 6s": 0.008, "Bi 6p": 0.12}}, "ground_state": {"method": "r²SCAN", "program": "our DFT code", "energy_above_hull_meV_per_atom": 106, "magnetic_order": "ferromagnetic", "kind_of_order_is_decided_in_this_method": false}, "notes_on_the_results": {"notes": ["Within 1.5 eV of the Fermi level the density of states, per eV and atom and averaged over about 0.1 eV, is highest (1.26) at +1.45 eV. Within 1.5 eV of the Fermi level it is lowest (0.058) at the lower end of that range."]}, "run_times": {"this_property": ["Our DFT code, r²SCAN single point with density of states, 2 runs (11 atoms, 294 k-points, 1,690-point k-mesh for the density of states, spin-polarised): 4.0 to 4.1 min each on 16 vCPUs (AMD EPYC).", "Of these, the runs added for the analysis of the shells (methods run: r²SCAN) used 66 vCPU-minutes.", "Of these, the runs added for the analysis of the Fermi level (methods run: r²SCAN) used 64 vCPU-minutes.", "A calculation may also rest on runs that weren't added for it."]}}